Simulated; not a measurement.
{"formula": "YNiSb", "space_group": "F-43m", "property": "point defect", "of": {"defect": "N on Sb's site"}, "method": {"name": "r²SCAN supercell at one k-point, searched from several starting structures in PBEsol, corrected for its size, and set against HSE06's band edges", "program": "VASP 6.6.1, with our DFT code for the band edges and the permittivity, and pydefect 0.10.1 for the correction"}, "notes": ["N₂ is taken as no richer than at 1000 K and 1 bar, and all else is at 0 K.", "An electron that might trap itself beside it wasn't sought. Only the nearest neighbours are listed, so longer bonds may be left out."], "caution": "Some of these results are doubtful; see the notes after them.", "values": {"host_band_gap_eV": 0.44, "stable_charges": [0], "transition_levels": [], "formation_energy_with_fermi_level_at_valence_band_top_eV": {"0": 4.67}, "formation_energy_with_fermi_level_in_mid_gap_eV": 4.67, "growth_for_these_energies": {"favours_the_defect": "most", "chemical_potentials_from_elements_at_0_K_eV": {"N": -1.46, "Sb": -0.51}, "in_equilibrium_with": ["elemental Ni", "solid YN from the Materials Project"]}}, "structure": {"cell": {"a": 6.33}, "sites": [["Y", "4a", 0, 0, 0], ["Ni", "4c", 0.25, 0.25, 0.25], ["Sb", "4b", 0.5, 0.5, 0.5]], "relaxed_in": "r²SCAN", "starting_structure": "a measured one from the Crystallography Open Database"}, "ground_state": {"method": "r²SCAN", "program": "our DFT code", "energy_above_hull_meV_per_atom": 0, "magnetic_order": "none"}, "notes_on_the_results": {"notes": ["Charges from +2 to −2 were calculated, in a supercell of 48 atoms whose images lie 11.0 Å apart. There, at one mean-value k-point, away from Γ, VASP relaxed 17 defect structures with PBEsol, and then, with r²SCAN, the best at each charge that the defect held. A relaxation stops, often at its first step in the second functional, once it is predicted to gain under 4 meV more in the first or 8 meV in the second, and that gain is counted. One that runs out of steps may have up to 50 meV left. The size correction (after Kumagai and Oba) uses a static permittivity of 19.7.", "Aligned by the mean electrostatic potential, HSE06's valence-band top lies 0.12 eV below r²SCAN's, and its conduction-band bottom 0.06 eV below r²SCAN's, whose gap is 0.38 eV with the supercell's settings. These values leave out spin–orbit coupling, which narrows the ground state's gap by 0.04 eV. Unless it is said below, a deep level stays put while those edges move, so its depth changes by that edge's shift.", "The defect is neutral at every Fermi level, with no level in the gap.", "At a charge of 0, it has 1 Ni at 2.13 Å and 3 Y at 2.33 Å, where Sb had 4 Ni at 2.74 Å and 6 Y at 3.17 Å (of which 3 Y are now 3.72 to 3.81 Å away and 3 Ni are now 3.48 to 3.57 Å away), and lies 1.0 Å off the site.", "With the Fermi level at the valence-band top, the formation energy is 6.44 eV at a charge of +2 and 5.79 eV at +1. By these runs those charges are never stable, and in a larger cell the defect may not keep them.", "The remaining notes are on the crystal's structure and ground state.", "Without spin–orbit coupling, a narrow gap in r²SCAN of a compound of Sb, Te, Hg or Tl can be too wide as well as too narrow."], "on_the_method": {"known_error": "This sort of defect wasn't checked systematically, but donors' levels deeper than 0.1 eV were 0.4 eV from measured ones on average, and anion vacancies' 0.6 eV; formation energies were 0.5 eV off for Schottky and Frenkel pairs, nearly all in halides, and a like calculation of neutral oxygen vacancies was 0.8 eV off."}}, "run_times": {"this_property": ["Our DFT code, r²SCAN single point (3 atoms, 5×5×5 k-mesh): 6 s on 4 vCPUs (AMD EPYC).", "Our DFT code, HSE06 single point with band energies (3 atoms, 6×6×6 k-mesh, bands at 1 k-point): 15 s on 16 vCPUs (AMD EPYC).", "Our DFT code, r²SCAN single point with band energies (3 atoms, 7×7×7 k-mesh, bands at 4 k-points): 5 s on 4 vCPUs (AMD EPYC).", "Our DFT code, r²SCAN DFPT Γ-point phonons, permittivity and Born charges with their ground state (3 atoms, 7×7×7 k-mesh, further k-points of its own for the field's response): 22 s on 4 vCPUs (AMD EPYC).", "pydefect, finite-size charge corrections, 15 runs: 2 to 3 s each on 4 vCPUs (AMD EPYC), summing to 33 s.", "Its runs, timed or not, include those on the perfect crystal, and any on an element, but not those behind its hull of competing phases."]}}